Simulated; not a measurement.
{"formula": "Na2UTaO6", "space_group": "P4mm", "property": "effective masses", "method": {"name": "r²SCAN+U without spin–orbit coupling or phonons, as the bare bands' conductivity masses, averaged over each edge's carriers at 300 K", "program": "The DFT code and BoltzTraP2 26.3.1"}, "notes": ["A carrier's mass is the harmonic mean over directions.", "The distance to the next band is the least at one k-point, among the states within 0.1 eV of the edge.", "The masses are averaged over magnetic domains.", "The moments are held in their order, which a real crystal may have lost at 300 K. Another order, even of nearly the same energy, can halve or double a heavy mass.", "Values are capped at 50 mₑ. A heavier mass is only rough, and the interpolation's noise can make it far too light.", "These masses can depend strongly on the U, and with the same U two codes differed by a quarter in one of our tests. Real carriers in such a crystal may hop as small polarons, which are left out.", "In reality an actinide's 5f bands are much changed by spin–orbit coupling and by correlation, which are left out, so the figures for any edge that is made of them are only a rough guide.", "The remaining notes are on the crystal's structure and ground state.", "The ground state's moments on uranium are the spins alone, without the orbital moments that spin–orbit coupling brings. The real moments on uranium, and their order, may be quite different, or they may vanish.", "In our tests on UO₂, CeO₂ and CeF₃, the gap in r²SCAN+U was about 1 to 3 eV too narrow (against the measured gaps in Chen and Kaltsoyannis, J. Phys. Chem. C 126, 11426, 2022; Lukens et al., Chemical Science, 2023; and Itoh et al., Journal of Luminescence, 2009).", "With spin–orbit coupling a gap in r²SCAN+U is usually too narrow, so it needn't be nearer the real one than the gap without.", "r²SCAN+U can choose the wrong magnetic order, or give one to a crystal that really has none."], "caution": "Some of these results are doubtful; see the notes after them.", "values": {"electron_mass_mₑ": 3.1, "electron_masses_by_direction_mₑ": {"in the ab plane": 2.6, "along c": 5.1}, "electron_density_of_states_mass_mₑ": 5.0, "effective_density_of_conduction_states_at_300_K_per_cm3": 2.8e+20, "distance_to_the_next_conduction_band_of_its_spin_eV": 0.03, "hole_mass_mₑ": "over 50", "hole_masses_by_direction_mₑ": {"in the ab plane": "over 50", "along c": "over 50"}, "hole_density_of_states_mass_mₑ": 33, "effective_density_of_valence_states_at_300_K_per_cm3": 4.7e+21, "distance_to_the_next_valence_band_of_its_spin_eV": 1.05}, "structure": {"cell": {"a": 5.779, "c": 4.227}, "sites": [["Na", "2c", 0.5, 0, 0], ["U", "1a", 0, 0, 0.3971], ["Ta", "1b", 0.5, 0.5, 0.4416], ["O", "1a", 0, 0, 0.8937], ["O", "1b", 0.5, 0.5, 0.8748], ["O", "4d", 0.2615, 0.2615, 0.3645]], "relaxed_in": "r²SCAN+U (U = 1 eV on uranium)", "starting_structure": "a calculated one from the Alexandria database"}, "ground_state": {"method": "r²SCAN+U", "program": "dft", "energy_above_hull_meV_per_atom": 69, "magnetic_order": "antiferromagnetic"}, "notes_on_the_results": {"notes": ["Holes: 260 mₑ in the ab plane and 3100 along c, with a harmonic mean of 370. Their density-of-states mass, with all bands and valleys, is 32.7 mₑ. At the edge's own wavevector, the next band of its spin lies 1.19 eV lower. Among the states within 0.1 eV of the edge, that vertical distance falls to about 1.05 eV.", "The magnetic cell is twice as large as the crystal's primitive cell. That folds the bands, so the next band can be the same one, brought from another wavevector."], "on_the_method": {"known_error": "We have no test on magnets or on bands as narrow as its electrons' and holes', whose masses depend strongly on the functional and the U, and whose real carriers often hop as small polarons."}}, "run_times": {"this_property": ["r²SCAN+U single point with band energies, 5 runs (20 atoms, 192 k-points, spin-polarised): from 46 s (bands at 42 k-points) to 2.8 min (bands at 320 k-points) on 16 vCPUs, summing to 10 min.", "BoltzTraP2, band interpolation and Boltzmann transport (20 atoms, 16 bands, 498 irreducible k-points): 7 s on 4 vCPUs (AMD EPYC).", "Together these used 2.8 vCPU-hours."]}}